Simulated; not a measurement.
{"formula": "Y2Ga5Al", "space_group": "I4/mmm", "property": "plasma frequency and Fermi velocity", "method": {"name": "r²SCAN", "program": "The DFT code and BoltzTraP2 26.3.1", "known_error": "In our tests on 28 metals, its plasma frequencies missed the measured ones by 13% in the median and were mostly too high, most of all in the magnets Fe and FeSn, at 1.7 and 2.6 times the measured."}, "notes": ["BoltzTraP2 interpolated the bands from 5963 irreducible k-points. The sums over the Fermi surface are at 300 K, without spin–orbit coupling. The plasma frequency is Drude's, unscreened. All electrons are taken to have one mean free path λ, which isn't calculated. Correlations that make electrons heavier are left out."], "structure": {"cell": {"a": 6.036, "c": 8.398}, "sites": [["Y", "4c", 0, 0.5, 0], ["Ga", "2a", 0, 0, 0], ["Ga", "8f", 0.25, 0.25, 0.25], ["Al", "2b", 0, 0, 0.5]], "relaxed_in": "r²SCAN", "starting_structure": "a calculated one from the Alexandria database"}, "values": {"plasma_frequency_eV": 6.52, "rms_fermi_velocity_1e5_m_per_s": 8.59, "resistivity_times_mean_free_path_1e-16_ohm_m2": 10.7, "lowest_plasma_frequency_eV": 6.49, "highest_plasma_frequency_eV": 6.57, "resistivity_times_mean_free_path_along_best_axis_1e-16_ohm_m2": 10.7, "resistivity_times_mean_free_path_along_worst_axis_1e-16_ohm_m2": 10.8}, "ground_state": {"method": "r²SCAN", "program": "dft", "energy_above_hull_meV_per_atom": 71, "magnetic_order": "none"}, "notes_on_the_results": {"notes": ["The plasma frequency is 6.49 eV in the ab plane and 6.57 along c, with a root mean square of 6.52. On their own k-mesh, these sums have 0.42 states per eV and atom at the Fermi level.", "The resistivity times λ is 10.8 × 10⁻¹⁶ Ω m² in the ab plane and 10.7 along c, with a harmonic mean of 10.7."]}, "run_times": {"this_property": ["r²SCAN single point with band energies, 2 runs (8 atoms, 7×7×7 k-mesh): 10 s (bands at 59 k-points) and 18 s (bands at 126 k-points) on 4 vCPUs (AMD EPYC).", "r²SCAN single point with band energies, 10 runs (8 atoms, 7×7×7 k-mesh): from 9 s (bands at 349 k-points) to 40 s (bands at 2,982 k-points) on 16 vCPUs (AMD EPYC), summing to 3.3 min.", "BoltzTraP2, band interpolation and Boltzmann transport, 5 runs (8 atoms, 4 bands): from 10 s (126 irreducible k-points) to 36 s (2,176 irreducible k-points) on 4 vCPUs (AMD EPYC), summing to 86 s.", "BoltzTraP2, band interpolation and Boltzmann transport (8 atoms, 4 bands, 5,963 irreducible k-points): 2.8 min on 32 vCPUs (AMD EPYC).", "Together these used 2.5 vCPU-hours."]}}